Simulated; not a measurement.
{"material": "amorphous Al₀.₆Si₀.₄O₁.₀₃N₀.₄₄ on GaN", "family": "amorphous insulators on GaN and silicon carbide", "design": {"channel": "GaN", "host": "Al", "guest": "Si", "share": 0.4, "nitrogen": 0.3}, "what": "one cell of amorphous Al₀.₆Si₀.₄O₁.₀₃N₀.₄₄", "formula": "Al30N22O52Si20", "method": "Quenched from the melt with the learned potential PET-MAD, which also gave the vibrations, and relaxed with its cell in r²SCAN (our DFT code). The gap with vibrations is from one snapshot, so its difference from the gap at rest is noisy. A gap is at Γ. It passes over one filled level for every 20 anions, and up to as many empty ones that are spread over fewer than ten atoms. The optical permittivity is from r²SCAN in VASP.", "check_against_measurements": {"summary": "Barriers for holes were compared with 18 photoemission values from three groups, mostly of simple oxides on GaN. A change of insulator within one group's values was 0.63 eV off, against 1.03 eV for predicting no change, but among the metal oxides alone it was hardly better than predicting no change. Barriers for electrons failed the same check (1.6 eV off, no better than no change), and oxynitrides, the interface's own dipole and the other properties are unchecked.", "properties": {"barrier for holes": {"bar": "missed, with an error in a change of 0.63 eV, where 0.5 was allowed and predicting no change gives 1.03", "least_change_taken_as_resolved": "0.65 eV"}}, "failed": {"barrier for electrons": "an error in a change of 1.63 eV, against a bar of 0.50 and 1.60 for predicting no change"}}, "known_limit": "Against 12 measured cases on GaN and SiC, ten of this method's conduction edges were within about 0.8 eV, as often high as low. MgO's was about 3 eV too low, and that of an oxide of Al and Ti 1.5 eV too high. So a change in the barrier for electrons between insulators was no better than predicting none.", "caveats": ["By our own rule, a cell is partly crystallised if its cations' strongest Bragg peak is over half a perfect crystal's. Glassy ones have 0.15 to 0.4 of it, and some lie between.", "The hybrid's gaps of these glasses can miss those of real films by about 2 eV either way. Silica's is 9.9 eV against a measured 8.9 (Afanas'ev and Stesmans, 2000), and MgO's barriers on GaN are 2.3 eV for holes and 0.1 for electrons, against a measured 1.2 and 2.8 (Supardan and colleagues, 2019)."], "quench_ps": 13.8, "partly_crystallised": false, "density_g_cm3": 2.575, "optical_permittivity_zz": 2.736, "gap_ev": {"r2scan": 3.47, "hse06": 4.361, "dielectric_dependent_pbe0": 6.123, "dielectric_dependent_pbe0_with_vibrations": 5.983}, "cations": {"Al": {"anions_around": 4.3, "median_bond_angstrom": 1.846}, "Si": {"anions_around": 3.95, "median_bond_angstrom": 1.669}}, "largest_force_left_ev_angstrom": 0.043, "structure_from_learned_potential": {"lattice_angstrom": [[11.755, 0.0, 0.0], [0.0, 11.755, 0.0], [0.0, 0.0, 11.755]], "sites_fractional": [["O", 0.3762, 0.5409, 0.5621], ["O", 0.4229, 0.3413, 0.9025], ["Si", 0.688, 0.1104, 0.0161], ["N", 0.8816, 0.3416, 0.2416], ["Al", 0.4132, 0.9507, 0.3238], ["O", 0.4032, 0.807, 0.2907], ["O", 0.1739, 0.8294, 0.077], ["Al", 0.9129, 0.3677, 0.3888], ["Al", 0.8369, 0.9051, 0.3913], ["O", 0.6868, 0.8445, 0.6699], ["O", 0.4121, 0.8167, 0.6763], ["O", 0.2514, 0.247, 0.0346], ["Si", 0.896, 0.1226, 0.0872], ["Al", 0.5294, 0.5865, 0.6365], ["O", 0.5213, 0.2166, 0.739], ["Al", 0.9045, 0.8843, 0.1764], ["O", 0.1819, 0.4307, 0.9044], ["Si", 0.9235, 0.3555, 0.1062], ["O", 0.0781, 0.0937, 0.6215], ["Al", 0.0606, 0.2341, 0.5586], ["N", 0.9916, 0.2271, 0.0723], ["O", 0.0087, 0.1154, 0.849], ["O", 0.9618, 0.0153, 0.1373], ["Al", 0.6652, 0.7793, 0.8039], ["O", 0.6996, 0.2113, 0.3476], ["O", 0.1959, 0.0524, 0.0454], ["Al", 0.4887, 0.9516, 0.9559], ["O", 0.2743, 0.4134, 0.7103], ["N", 0.3005, 0.7534, 0.4852], ["N", 0.3593, 0.5847, 0.3141], ["O", 0.6527, 0.6339, 0.7279], ["Al", 0.7428, 0.2868, 0.2252], ["Al", 0.105, 0.7079, 0.7822], ["O", 0.078, 0.8603, 0.8754], ["O", 0.0614, 0.3887, 0.3833], ["O", 0.9044, 0.9032, 0.5573], ["Al", 0.8977, 0.6749, 0.8649], ["Si", 0.5022, 0.3455, 0.1854], ["O", 0.6298, 0.376, 0.1838], ["N", 0.5572, 0.0378, 0.3243], ["Al", 0.8934, 0.3288, 0.6714], ["O", 0.824, 0.0935, 0.9602], ["Si", 0.7074, 0.4272, 0.5293], ["Si", 0.1592, 0.3044, 0.3455], ["N", 0.238, 0.0244, 0.8151], ["O", 0.7001, 0.8668, 0.449], ["Si", 0.3071, 0.7219, 0.3392], ["O", 0.1768, 0.7499, 0.2963], ["Si", 0.2559, 0.9379, 0.1021], ["O", 0.9509, 0.7974, 0.0678], ["Al", 0.7726, 0.9666, 0.6366], ["O", 0.4602, 0.2447, 0.2631], ["Al", 0.6809, 0.7501, 0.5416], ["Al", 0.203, 0.0713, 0.3521], ["O", 0.1532, 0.1893, 0.2561], ["O", 0.7745, 0.9162, 0.2422], ["N", 0.5803, 0.4866, 0.5256], ["N", 0.8256, 0.2577, 0.7926], ["N", 0.1966, 0.6343, 0.6768], ["Al", 0.7359, 0.3263, 0.9032], ["Al", 0.1248, 0.1171, 0.7624], ["O", 0.8309, 0.0212, 0.756], ["N", 0.0556, 0.3304, 0.691], ["O", 0.9572, 0.8343, 0.3148], ["N", 0.1206, 0.9575, 0.4194], ["Al", 0.1341, 0.1802, 0.1057], ["Si", 0.426, 0.8001, 0.5428], ["O", 0.6943, 0.2911, 0.562], ["N", 0.624, 0.2208, 0.9525], ["N", 0.4244, 0.5832, 0.7714], ["Si", 0.0676, 0.7899, 0.998], ["Si", 0.0857, 0.8219, 0.3764], ["O", 0.8075, 0.3533, 0.0295], ["Al", 0.5864, 0.1964, 0.6073], ["Al", 0.7164, 0.0613, 0.2776], ["Al", 0.1056, 0.5256, 0.0035], ["N", 0.6409, 0.4369, 0.8381], ["O", 0.2593, 0.3807, 0.2909], ["O", 0.8269, 0.0539, 0.3917], ["O", 0.7947, 0.449, 0.429], ["Si", 0.1673, 0.3563, 0.7776], ["O", 0.8434, 0.54, 0.8442], ["O", 0.1741, 0.2169, 0.4549], ["Al", 0.4068, 0.7456, 0.8035], ["Si", 0.1988, 0.8943, 0.8006], ["O", 0.2716, 0.7838, 0.8507], ["Al", 0.064, 0.9528, 0.566], ["Si", 0.3048, 0.5428, 0.6783], ["O", 0.4289, 0.1077, 0.9195], ["N", 0.1496, 0.8553, 0.6675], ["O", 0.8087, 0.6831, 0.5334], ["Si", 0.4767, 0.1554, 0.37], ["O", 0.5254, 0.8212, 0.8706], ["N", 0.7555, 0.1407, 0.1438], ["N", 0.0584, 0.6568, 0.9304], ["O", 0.0002, 0.463, 0.0761], ["N", 0.9105, 0.2605, 0.5193], ["O", 0.2719, 0.9748, 0.2342], ["O", 0.2143, 0.2306, 0.8171], ["N", 0.0636, 0.7414, 0.4965], ["Al", 0.7776, 0.1762, 0.4779], ["Al", 0.9318, 0.7407, 0.5821], ["Al", 0.6008, 0.9791, 0.4675], ["N", 0.6777, 0.0718, 0.5672], ["Si", 0.1854, 0.7415, 0.5765], ["N", 0.5305, 0.7008, 0.521], ["O", 0.6185, 0.9944, 0.008], ["O", 0.7816, 0.7616, 0.886], ["O", 0.9624, 0.7076, 0.7271], ["N", 0.4081, 0.4257, 0.1228], ["O", 0.3778, 0.9188, 0.0438], ["O", 0.353, 0.0871, 0.3774], ["Al", 0.4655, 0.5648, 0.4424], ["Al", 0.494, 0.4604, 0.8425], ["O", 0.7867, 0.4585, 0.6515], ["O", 0.2256, 0.5121, 0.1021], ["Al", 0.3017, 0.3836, 0.008], ["Si", 0.7329, 0.5206, 0.7686], ["Al", 0.2741, 0.1274, 0.9259], ["Si", 0.3091, 0.4877, 0.2165], ["Si", 0.5048, 0.218, 0.8734], ["Si", 0.8759, 0.1282, 0.826], ["O", 0.4622, 0.9203, 0.4833], ["O", 0.492, 0.2077, 0.4928]]}, "structure_after_r2scan": {"lattice_angstrom": [[11.638, 0.182, -0.07], [0.182, 11.87, -0.223], [-0.07, -0.223, 11.73]], "sites_fractional": [["O", 0.371, 0.5389, 0.5554], ["O", 0.4213, 0.3457, 0.9026], ["Si", 0.6899, 0.1149, 0.0146], ["N", 0.8829, 0.3429, 0.2449], ["Al", 0.4133, 0.9465, 0.323], ["O", 0.405, 0.8028, 0.2901], ["O", 0.1792, 0.8331, 0.0721], ["Al", 0.9119, 0.3629, 0.3953], ["Al", 0.8348, 0.9024, 0.3878], ["O", 0.6875, 0.8453, 0.6672], ["O", 0.413, 0.8173, 0.6759], ["O", 0.2482, 0.2484, 0.0325], ["Si", 0.8979, 0.1244, 0.0899], ["Al", 0.5312, 0.5891, 0.637], ["O", 0.5174, 0.2191, 0.7396], ["Al", 0.9042, 0.8883, 0.1735], ["O", 0.1803, 0.4295, 0.9046], ["Si", 0.9209, 0.3566, 0.1084], ["O", 0.08, 0.0944, 0.6192], ["Al", 0.062, 0.233, 0.559], ["N", 0.9906, 0.2269, 0.0732], ["O", 0.0145, 0.119, 0.8484], ["O", 0.9625, 0.0163, 0.1393], ["Al", 0.6667, 0.7831, 0.8007], ["O", 0.7018, 0.2096, 0.351], ["O", 0.1991, 0.0551, 0.046], ["Al", 0.4917, 0.956, 0.9533], ["O", 0.2753, 0.4166, 0.7098], ["N", 0.3012, 0.7552, 0.4831], ["N", 0.3606, 0.5827, 0.3134], ["O", 0.6534, 0.6359, 0.7314], ["Al", 0.7439, 0.2866, 0.2338], ["Al", 0.1093, 0.7071, 0.7823], ["O", 0.075, 0.8596, 0.8738], ["O", 0.06, 0.3864, 0.3973], ["O", 0.9032, 0.9019, 0.5553], ["Al", 0.9001, 0.6798, 0.8606], ["Si", 0.4991, 0.3377, 0.1912], ["O", 0.6254, 0.3725, 0.1988], ["N", 0.5567, 0.0349, 0.325], ["Al", 0.8932, 0.3266, 0.6759], ["O", 0.827, 0.0976, 0.9597], ["Si", 0.7045, 0.4207, 0.5351], ["Si", 0.1601, 0.3037, 0.3513], ["N", 0.2381, 0.0222, 0.8167], ["O", 0.7, 0.8615, 0.4439], ["Si", 0.3093, 0.721, 0.3366], ["O", 0.1781, 0.7492, 0.2899], ["Si", 0.2593, 0.9406, 0.099], ["O", 0.9537, 0.8001, 0.065], ["Al", 0.7732, 0.9653, 0.6374], ["O", 0.4573, 0.2374, 0.2638], ["Al", 0.6827, 0.7486, 0.5366], ["Al", 0.2004, 0.0702, 0.3538], ["O", 0.155, 0.1905, 0.2577], ["O", 0.7718, 0.9189, 0.2373], ["N", 0.577, 0.4828, 0.5293], ["N", 0.8261, 0.2583, 0.7948], ["N", 0.1953, 0.6358, 0.6698], ["Al", 0.7328, 0.3276, 0.9053], ["Al", 0.1294, 0.1193, 0.7596], ["O", 0.836, 0.023, 0.7549], ["N", 0.0564, 0.3302, 0.6921], ["O", 0.956, 0.8342, 0.3097], ["N", 0.119, 0.9571, 0.4163], ["Al", 0.1359, 0.1836, 0.1067], ["Si", 0.4274, 0.8004, 0.5415], ["O", 0.6924, 0.2875, 0.5676], ["N", 0.6228, 0.2243, 0.9531], ["N", 0.4241, 0.5845, 0.767], ["Si", 0.0706, 0.7914, 0.9954], ["Si", 0.0861, 0.8219, 0.3722], ["O", 0.8025, 0.356, 0.0333], ["Al", 0.5836, 0.1967, 0.6079], ["Al", 0.716, 0.0627, 0.2775], ["Al", 0.0993, 0.5254, 0.0048], ["N", 0.6407, 0.4417, 0.8411], ["O", 0.2535, 0.3833, 0.2965], ["O", 0.8263, 0.0497, 0.3941], ["O", 0.7893, 0.441, 0.4344], ["Si", 0.1715, 0.356, 0.7757], ["O", 0.8454, 0.5463, 0.8476], ["O", 0.1769, 0.2145, 0.4567], ["Al", 0.4074, 0.7478, 0.8011], ["Si", 0.1939, 0.8956, 0.799], ["O", 0.2682, 0.7832, 0.8455], ["Al", 0.0628, 0.9539, 0.5634], ["Si", 0.3043, 0.5424, 0.6729], ["O", 0.43, 0.1106, 0.9185], ["N", 0.1469, 0.8576, 0.6642], ["O", 0.8124, 0.6802, 0.532], ["Si", 0.4725, 0.1521, 0.371], ["O", 0.527, 0.8248, 0.8677], ["N", 0.7553, 0.1429, 0.1456], ["N", 0.0627, 0.6573, 0.9285], ["O", 0.9971, 0.4606, 0.076], ["N", 0.9099, 0.2569, 0.5214], ["O", 0.273, 0.9732, 0.2336], ["O", 0.223, 0.2306, 0.8106], ["N", 0.0644, 0.7424, 0.489], ["Al", 0.7779, 0.1727, 0.482], ["Al", 0.9351, 0.7408, 0.5792], ["Al", 0.601, 0.9765, 0.4663], ["N", 0.6765, 0.0702, 0.5682], ["Si", 0.1855, 0.7422, 0.5731], ["N", 0.5324, 0.6973, 0.5198], ["O", 0.6231, 0.9998, 0.0023], ["O", 0.785, 0.7711, 0.8836], ["O", 0.9651, 0.7079, 0.7246], ["N", 0.4031, 0.4163, 0.1288], ["O", 0.3834, 0.9227, 0.0417], ["O", 0.3516, 0.084, 0.3808], ["Al", 0.4644, 0.561, 0.4421], ["Al", 0.4906, 0.4594, 0.8373], ["O", 0.786, 0.4547, 0.6571], ["O", 0.2205, 0.5105, 0.1051], ["Al", 0.2983, 0.383, 0.0097], ["Si", 0.7326, 0.5222, 0.7745], ["Al", 0.2742, 0.1281, 0.9262], ["Si", 0.3046, 0.4841, 0.22], ["Si", 0.5019, 0.2199, 0.8742], ["Si", 0.8796, 0.1304, 0.8271], ["O", 0.4638, 0.9175, 0.4835], ["O", 0.4886, 0.2109, 0.4929]]}, "run_times": ["r²SCAN and HSE06 on the channel's crystal in our DFT code (4 atoms): 11 s on 16 vCPUs (Intel Xeon).", "melt, quench and vibrations of the glass with PET-MAD, 6 runs (124 atoms): 3,126 to 3,215 s each on 4 vCPUs (AMD EPYC).", "r²SCAN relaxation of the glass in our DFT code, 6 runs (124 atoms): 217 to 723 s each on 16 vCPUs (AMD EPYC).", "levels of the glass in our DFT code, once with HSE06 and twice with dielectric-dependent PBE0, 6 runs (124 atoms): 172 to 326 s each on 16 vCPUs (AMD EPYC, Intel Xeon).", "melt and quench of the insulator on the channel with PET-MAD, 10 runs (312 atoms): 786 to 1,884 s each on 16 vCPUs (AMD EPYC, Intel Xeon).", "r²SCAN relaxation of the stack in our DFT code, 10 runs (402 atoms): 315 to 1,106 s each on 16 vCPUs (AMD EPYC, Intel Xeon)."]}